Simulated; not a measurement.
{"property": "how strain changes a point defect's energies", "host": "C11b MoSi2", "formula": "MoSi2", "defect": "Ti on a site of Mo", "symbol": "Ti_Mo", "method": "Plane-wave PAW DFT, in a supercell of 108 sites with 6×6×4 k-points, Methfessel–Paxton smearing of 0.2 eV and the defect's own symmetry, at 0 K and without vibrations, dispersion or spin–orbit coupling. It started on that site and was rattled and relaxed, and no other site was searched. PBEsol relaxed the atoms to 0.005 eV/Å without strain, and to 0.01 at each strain of the series. r²SCAN and RPBE each moved the atoms again, without strain. Each method has its own lattice and elastic constants, and its cutoff's middle is 390 eV in PBEsol, 450 eV in r²SCAN and 390 eV in RPBE. Each relaxed cell was searched for lower electronic states of that symmetry. A strained one starts from the unstrained structure and magnetic order, so another form may come lower under strain. Dipoles come from the stress less the perfect supercell's, averaged over the defect's own symmetry.", "known_error": "On about 4×4×4 k-points the main method (PBEsol, or RPBE in Fe, Co and Ni) missed 63 measured volumes of solutes and vacancies in elemental metals by just over 25% of their mean size on average, with every clear sign right, which narrowly fails a mark that was set beforehand. It was worst in iron and for both vacancies that were checked, whose contractions came out about twice the measured ones. No compound was checked. The series' departures from straight lines depend on the k-mesh, and are unsure.", "definitions": "Strain and stress are positive in tension. The conventional cell's a lies along x and its b in the plane of x and y, and tensors are listed as xx, yy, zz, yz, xz and xy. The elastic dipole is minus the formation energy's slope in the strain, with the atoms' chemical potentials fixed. The relaxation volume is that energy's slope in the pressure, where 1 Å³ is 6.24 meV/GPa. It's the crystal's change of volume at a fixed number of sites. An atom's listed neighbours are only its nearest, and may leave out bonds that are over about a tenth longer. Under biaxial strain the crystal is a film on the named plane with a free face, and under uniaxial stress a bar along the named direction with free sides, both by linear elasticity.", "notes": ["In this host the slopes under biaxial strain or uniaxial stress may depend on the k-mesh. In three of eight repeats on a finer k-mesh in non-cubic metals, a single defect's slope under biaxial strain or uniaxial stress moved by 12 to 17%, while its volume held."], "host_crystal": {"space_group": "I4/mmm", "a_b_c_Å": {"PBEsol": [3.19, 3.19, 7.82], "r²SCAN": [3.202, 3.202, 7.818], "RPBE": [3.231, 3.231, 7.904]}, "volume_per_atom_Å3": {"PBEsol": 13.27, "r²SCAN": 13.36, "RPBE": 13.75}, "bulk_modulus_GPa": {"PBEsol": 219, "r²SCAN": 218, "RPBE": 198}, "elastic_constants_in_PBEsol_GPa": {"C11": 416, "C12": 121, "C13": 95, "C33": 523, "C44": 206, "C66": 201}}, "structure_in_PBEsol": {"point_group_within_0.04_Å": "4/mmm", "in_words": "One Ti has 10 Si at 2.59 Å, and lies on a site of Mo, which in the perfect crystal has 10 neighbours at a mean 2.60 Å.", "nearest_atoms_Å": ["Ti 0.00 0.00 0.00", "Si 0.00 0.00 2.59", "Si 1.59 -1.59 -1.29", "Si 1.59 -1.59 1.29", "Si -1.59 1.59 -1.29", "Si -1.59 1.59 1.29", "Si -1.59 -1.59 -1.29", "Si -1.59 -1.59 1.29", "Si 0.00 0.00 -2.59", "Si 1.59 1.59 -1.29", "Si 1.59 1.59 1.29"]}, "Bader_charges_and_volumes_in_PBEsol": "Ti +1.02 e and 9.6 Å³; the perfect host's Mo +0.04 e and 14.7 Å³; the perfect host's Si -0.02 e and 12.6 Å³", "elastic_dipole_eV": {"PBEsol": [-0.3, -0.3, 5.9, 0.0, 0.0, 0.0], "r²SCAN": [-0.4, -0.4, 6.5, 0.0, 0.0, 0.0], "RPBE": [0.2, 0.2, 6.2, 0.0, 0.0, 0.0]}, "relaxation_volume_Å3": {"PBEsol": 1.1, "r²SCAN": 1.1, "RPBE": 1.5}, "slopes_of_the_formation_energy": {"meV_per_%_of_biaxial_strain": {"(0 0 1)": {"PBEsol": 27, "r²SCAN": 30, "RPBE": 18}}, "meV_per_%_of_strain_under_uniaxial_stress": {"[1 0 0]": {"PBEsol": 10, "r²SCAN": 11, "RPBE": 7}}}, "agreement_of_the_methods": "Each of the defect's volumes and slopes has 3 methods. Of the 3 that aren't close to zero, they agree on every sign, and their range is a median 39% of the largest size.", "series_in_PBEsol": {"hydrostatic_pressure": {"volume_change_%": [-1.5, 0.0, 1.5], "pressure_GPa": [3.39, 0.0, -3.16], "defect": {"change_in_formation_energy_meV": [21, 0, -25], "mean_distance_from_Ti_to_its_10_nearest_Si_Å": [2.574, 2.588, 2.603]}}, "biaxial_strain_on_(0 0 1)": {"strain_%": [-2.0, -1.0, 0.0, 1.0, 2.0], "stress_GPa": [-10.84, -5.22, 0.0, 4.82, 9.27], "volume_change_per_unit_strain": 1.64, "defect": {"change_in_formation_energy_meV": [-72, -32, 0, 21, 28], "mean_distance_from_Ti_to_its_10_nearest_Si_Å": [2.56, 2.574, 2.588, 2.603, 2.619]}}, "uniaxial_stress_along_[1 0 0]": {"strain_%": [-1.0, 0.0, 1.0], "stress_GPa": [-3.78, 0.0, 3.65], "volume_change_per_unit_strain": 0.61, "defect": {"change_in_formation_energy_meV": [-25, 0, -5], "mean_distance_from_Ti_to_its_10_nearest_Si_Å": [2.583, 2.588, 2.594]}}}, "run_times": ["PBEsol relaxation, in the DFT code (108 atoms): 17 s on 32 vCPUs (AMD EPYC).", "PBEsol relaxation and search for lower states of the perfect supercell, in the DFT code (108 atoms): 67 s on 32 vCPUs (AMD EPYC).", "PBEsol relaxation and search for lower states, in the DFT code (108 atoms): 163 s on 32 vCPUs (Intel Xeon).", "PBEsol relaxations and searches for lower states under strain of the perfect supercell, in the DFT code, 3 runs (108 atoms): 133 to 243 s each on 32 vCPUs (AMD EPYC).", "PBEsol relaxations and searches for lower states under strain, in the DFT code, 3 runs (108 atoms): 350 to 455 s each on 32 vCPUs (AMD EPYC, Intel Xeon).", "r²SCAN relaxation and search for lower states of the perfect supercell, in the DFT code (108 atoms): 162 s on 32 vCPUs (AMD EPYC).", "r²SCAN relaxation and search for lower states, in the DFT code (108 atoms): 264 s on 32 vCPUs (AMD EPYC).", "RPBE relaxation and search for lower states of the perfect supercell, in the DFT code (108 atoms): 75 s on 32 vCPUs (AMD EPYC).", "RPBE relaxation and search for lower states, in the DFT code (108 atoms): 195 s on 32 vCPUs (AMD EPYC)."]}